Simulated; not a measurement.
{"formula": "Pt2Cu9Au", "space_group": "P4/mmm", "property": "optical response and colour of a metal", "method": {"name": "r²SCAN", "program": "dft", "known_error": "In our tests on 21 metals, its reflectance near 633 nm missed the measured one by 4 percentage points in the median, but by 19 to 28 in copper, TiN and AuAl₂, and in an earlier test by 38 in VN."}, "notes": ["The spectrum is that of independent particles, without local fields or spin–orbit coupling. The free electrons' damping isn't calculated, but taken as 0.1 eV. The transitions between bands are smeared by 0.1 eV, and their lifetimes, which would smooth peaks and dips, are left out.", "A reflectance is a flat surface's at normal incidence, and the colour is that of its mirror reflection in daylight. They and ε are means over polarisations. The film is free-standing and has that mean ε, and the sunlight is AM1.5G. The sphere is far smaller than the wavelength, and a value for a range is a mean over photon energy.", "r²SCAN puts the filled d bands of Cu too high, so any transitions from them begin too low, in a true metal by some tenths of an eV.", "The lowest plasmon is taken as the first energy at which ε₁ rises through zero with an ε₂ under 2, or under 5 if that zero is sharp."], "structure": {"cell": {"a": 3.702, "c": 11.088}, "sites": [["Pt", "2g", 0, 0, 0.3348], ["Cu", "1c", 0.5, 0.5, 0], ["Cu", "2e", 0, 0.5, 0.5], ["Cu", "2h", 0.5, 0.5, 0.3351], ["Cu", "4i", 0, 0.5, 0.1705], ["Au", "1a", 0, 0, 0]], "relaxed_in": "r²SCAN", "starting_structure": "a calculated one from the Alexandria database"}, "values": {"unscreened_plasma_energy_of_free_electrons_eV": 6.29, "least_unscreened_plasma_energy_over_polarisations_eV": 6.2, "polarisation_of_plasmon_and_onset": "none, as they are those of the mean ε", "lowest_plasmon_eV": null, "interband_onset_eV": null, "reflectance_percent": {"450 nm": 59, "550 nm": 63, "633 nm": 68, "650 nm": 69}, "permittivity_at_633_nm": {"ε1": -13, "ε2": 17}, "interband_ε2": {"0.5 eV": 37, "0.75 eV": 49, "1 eV": 45, "1.25 eV": 27, "1.5 eV": 22, "2 eV": 16, "3 eV": 9.4, "5 eV": 4.9}, "plasmonic_quality_−ε1/ε2_at_633_nm": 0.74, "colour_CIELAB": {"L*": 84, "a*": 1, "b*": 5, "C*": 5}, "sunlight_absorbed_by_an_opaque_piece_percent": 30, "daylight_through_a_10_nm_film_percent": 27, "width_of_hyperbolic_range_eV": 0.0, "absorption_of_a_small_sphere_in_water_um2_per_um3": {"400 to 700 nm": 19, "700 to 1350 nm": 3.9}, "mean_interband_ε2_from_800_to_2500_nm": 37}, "ground_state": {"method": "r²SCAN", "program": "dft", "energy_above_hull_meV_per_atom": 0, "magnetic_order": "none"}, "notes_on_the_results": {"notes": ["The free electrons' plasma energy is 6.29 eV (6.3 across c and 6.2 along c). The mean ε₁ first rises through zero at 8.57 eV, but with an ε₂ of 3.0 that is too damped to count as a plasmon. With such a loss a zero counts only if its width is under a fifth of its energy, and this one's width is more than that energy. The mean ε has no plasmon up to 24 eV.", "Up to 8 eV, the mean ε₂ of the transitions between bands has a local peak of 53 at 0.8 eV. It is already over 1 at 0.3 eV, the lowest energy that is looked at, so no onset is given.", "The absorption of a small sphere of it in water has no strong, clear peak between 0.5 and 5 eV, but rises to 86 μm² per μm³ by 5 eV. The sphere's plasmon needs ε₁ near −3.5 and a small ε₂."]}, "run_times": {"this_property": ["r²SCAN single point with independent-particle optics (12 atoms, 392 k-points, 175 bands, k·p interpolation between the k-points): 2.9 min on 4 vCPUs (AMD EPYC)."]}}